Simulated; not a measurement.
{"formula": "Sr2Rh3IrSb4", "space_group": "P-4m2", "property": "Mössbauer parameters", "of": {"nucleus": "121Sb"}, "method": {"name": "r²SCAN", "program": "dft", "known_error": "In our tests its isomer shifts missed 16 measured ones by 0.5 mm/s on average, and its quadrupole couplings missed 83 measured ones of various elements, three of them Sb's, by 10% in the median."}, "notes": ["The parameters are for atoms at rest. Velocities are for the γ ray of 37.13 keV. The coupling is eQVzz, for the ground level's tabulated quadrupole moment Q of −543 mb (Stone, IAEA, INDC(NDS)-0833, 2021). A site's number counts its element's sites in the structure's order.", "The hyperfine field rests on the calculated magnetic order, leaves out its orbital and dipolar parts, and isn't given as a value. At Sb in Pd₂MnSb it was 15% too large (Phys. Rev. C 13, OSTI 7362589).", "The isomer shift is against InSb, from the density at the nucleus by a straight line that is fitted to the measured shifts of 16 sites. In our tests that line put InSb itself at +0.47 mm/s, and not at zero. How well it ranks similar crystals hasn't been tested.", "Spin–orbit coupling is left out, which can move the gradients at and beside Ir and Sb. In our tests it moved some heavy elements' by next to nothing, and Bi's in Bi₂Se₃ by over half.", "The gradients are those of the magnetic state, whose order, uneven filling of the orbitals or slight distortion can give a site a gradient or an asymmetry that the structure's symmetry forbids.", "The remaining notes are on the crystal's structure and ground state.", "The magnetic orders were compared without spin–orbit coupling, which is strong on Rh, and can change which is lowest."], "caution": "The crystal's structure or ground state is in some doubt; see the notes after the results.", "values": {"sites": {"Sb1": {"isomer_shift_mm_per_s": 1.31, "quadrupole_coupling_mm_per_s": 8.42, "Vzz_1e21_V_per_m2": -19.2, "asymmetry": 0, "Vzz_axis": "along c", "contact_hyperfine_field_T": null}, "Sb2": {"isomer_shift_mm_per_s": 1.34, "quadrupole_coupling_mm_per_s": 8.35, "Vzz_1e21_V_per_m2": -19.0, "asymmetry": 0, "Vzz_axis": "along c", "contact_hyperfine_field_T": null}, "Sb3": {"isomer_shift_mm_per_s": 1.88, "quadrupole_coupling_mm_per_s": 2.17, "Vzz_1e21_V_per_m2": -4.96, "asymmetry": 0.09, "Vzz_axis": "along c (towards a neighbouring Rh)", "contact_hyperfine_field_T": null}}, "mean_isomer_shift_mm_per_s": 1.6}, "structure": {"cell": {"a": 4.559, "c": 10.622}, "sites": [["Sr", "2g", 0, 0.5, 0.249], ["Rh", "1a", 0, 0, 0], ["Rh", "2g", 0, 0.5, 0.623], ["Ir", "1b", 0.5, 0.5, 0], ["Sb", "1c", 0.5, 0.5, 0.5], ["Sb", "1d", 0, 0, 0.5], ["Sb", "2g", 0, 0.5, 0.8708]], "relaxed_in": "r²SCAN", "starting_structure": "a calculated one from the Alexandria database"}, "ground_state": {"method": "r²SCAN", "program": "dft", "energy_above_hull_meV_per_atom": 12, "magnetic_order": "antiferromagnetic", "kind_of_order_is_decided_in_this_method": false}, "notes_on_the_results": {"notes": ["At Sb1 the calculation gives a contact hyperfine field of zero.", "At Sb2 the calculation gives a contact hyperfine field of zero.", "At Sb3 the calculation gives a contact hyperfine field of size 4.1 T.", "By Löwdin's projections, Sb1's valence shell holds 1.50 s and 3.32 p electrons, of which the p orbital along the axis of Vzz holds 1.26 electrons, and the two across it 1.03 each on average; Sb2's valence shell holds 1.50 s and 3.32 p electrons, of which the p orbital along the axis of Vzz holds 1.26 electrons, and the two across it 1.03 each on average; Sb3's valence shell holds 1.48 s and 3.39 p electrons, of which the p orbital along the axis of Vzz holds 1.14 electrons, and the two across it 1.13 each on average. These counts move charge from anions to cations, so they compare only between sites with like neighbours, and to about 0.03 electron. In our tests such counts followed large changes of a gradient, but not always those of about 10%. In a few test crystals an s electron was worth about −19 mm/s of shift, and a p electron +1.", "The remaining notes are on the crystal's structure and ground state.", "The magnetic order is undecided, since the lowest states are too close to rank with confidence. DFT often gives a metal weak moments that the real one lacks, so this one's may not be real."]}, "run_times": {"this_property": ["r²SCAN single point with electric field gradients, 2 runs (20 atoms, spin-polarised): 57 s (256 k-points) and 1.9 min (400 k-points) on 16 vCPUs (AMD EPYC).", "r²SCAN single point (20 atoms, 256 k-points, spin-polarised): 78 s on 16 vCPUs (AMD EPYC).", "Together these used 67 vCPU-minutes."]}}